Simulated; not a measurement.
{"formula": "Na3PuO4", "space_group": "Cmmm", "property": "magnetic ground state among collinear orders", "method": {"name": "r²SCAN", "program": "dft", "known_error": "On compounds of Ce, Yb and the actinides in our tests, it told rightly whether a magnet has a net moment or is an antiferromagnet in 29 of 41, and gave moments to 30 of 43 that have no magnetic order."}, "notes": ["The moments are spins alone, and a site's is that within a sphere whose radius is about 0.4 of its atom's shortest bond.", "A label such as O2 counts that element's sites, in the structure's order.", "The values with spin–orbit coupling rest on a further run, with no atom moved and the spins started along c. All the others leave it out. A small change in an actinide's spin doesn't show that the coupling matters little.", "A partly filled 5f shell has several states in r²SCAN, and a calculation can end in one that is up to 0.1 eV per atom above the lowest, with another gap and another ranking of the magnetic orders.", "The moments on plutonium are the spins alone, without the orbital moment, which opposes the spin and is usually as large or larger. The real moments on plutonium, and their order, may be quite different, or they may vanish.", "The fillings of the 5f orbitals in these states weren't compared, so some of the difference between them may not be a coupling of the spins.", "r²SCAN puts the filled 5f levels of plutonium too high and the empty ones too low, so the real gap may be much wider than r²SCAN's, as it was by 1.5 to 2 eV in our tests of three dioxides."], "caution": "Some of these results are doubtful; see the notes after them.", "structure": {"cell": {"a": 6.683, "b": 9.291, "c": 3.43}, "sites": [["Na", "2a", 0, 0, 0], ["Na", "4f", 0.25, 0.25, 0.5], ["Pu", "2b", 0.5, 0, 0], ["O", "4h", 0.2751, 0, 0.5], ["O", "4i", 0, 0.289, 0]], "relaxed_in": "r²SCAN", "starting_structure": "a calculated one from the Alexandria database"}, "values": {"magnetic_order": "antiferromagnetic", "kind_of_order_is_decided_in_this_method": true, "net_moment_μB_per_formula_unit": 0.0, "site_moments_μB": {"Pu": [2.66, -2.66], "O2": [0.15, -0.15]}, "with_spin_orbit": {"sizes_of_spin_moments_μB": {"Pu": 2.48, "O": {"from": 0.0, "to": 0.13}}}, "without_it_on_the_same_k_points": {"sizes_of_spin_moments_μB": {"Pu": 2.66, "O": {"from": 0.0, "to": 0.15}}}, "list_of_orders": [{"order": "the ground state's order (spins opposed in all of the Pu–Pu pairs at 3.44 Å, none at 5.72 Å and 4/5 at 6.67 Å)", "energy_meV_per_magnetic_atom": -24}, {"order": "spins opposed in all of the Pu–Pu pairs at 3.44 Å, 1/4 at 5.72 Å and 7/10 at 6.67 Å", "energy_meV_per_magnetic_atom": -24}, {"order": "spins opposed in all of the Pu–Pu pairs at 3.44 Å, half at 5.72 Å and 2/5 at 6.67 Å", "energy_meV_per_magnetic_atom": -24}, {"order": "spins opposed in all of the Pu–Pu pairs at 3.44 Å, half at 5.72 Å and 3/5 at 6.67 Å", "energy_meV_per_magnetic_atom": -24}, {"order": "parallel spins", "energy_meV_per_magnetic_atom": 0}]}, "ground_state": {"method": "r²SCAN", "program": "dft", "energy_above_hull_meV_per_atom": 8}, "notes_on_the_results": {"notes": ["By their coarse meshes of k-points, the list's energies can be several meV off.", "The crystal lies 8 meV per atom above another structure of this formula, in space group Fmmm.", "Spins are opposed in all of the Pu–Pu pairs at 3.43 Å. The spins form alternating (001) layers, 3.4 Å apart.", "This is the lowest state found from 11 collinear starts. The list's distances and energies, per Pu, are from rougher runs with fewer k-points, on the structure relaxed from parallel spins. With the two compared states relaxed and with the full k-points, this state lies 25 meV per Pu below parallel spins. The list leaves out further states, from −24 up."]}}